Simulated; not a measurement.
{"formula": "TlGaSe2", "space_group": "I4/mcm", "property": "spin–orbit splittings at the band edges", "method": {"name": "r²SCAN with spin–orbit coupling", "program": "dft", "known_error": "In our tests on 11 semiconductors with no atom heavier than tellurium, r²SCAN's split-off energies were typically 5% under the measured ones (in Carrier and Wei, arXiv:cond-mat/0403409), while its gaps are usually too narrow, and its spin splittings have had only one test against measurement (Sakano et al., arXiv:1205.3005)."}, "notes": ["The bands, and so the gap, were made self-consistent with spin–orbit coupling, with no atom moved.", "The crystal has an inversion, which with time reversal keeps every level twofold, so no band's spins are split.", "Coordinates of k are in the reciprocal axes of the conventional cell.", "The remaining notes are on the crystal's structure and ground state.", "The measured crystal that matches it was made under high pressure, and may be only metastable at normal pressure.", "Without spin–orbit coupling, a narrow gap in r²SCAN+rVV10 of a compound of Sb, Te, Hg or Tl can be too wide as well as too narrow.", "With spin–orbit coupling a gap in r²SCAN+rVV10 is usually too narrow, so it needn't be nearer the real one than the gap without."], "values": {"r²SCAN_gap_without_the_coupling_eV": 0.77, "r²SCAN_gap_with_the_coupling_eV": 0.56, "valence_top_at": "zone-boundary point k = (1, 0, 0)", "conduction_bottom_at": "zone-boundary point k = (1, 0, 0)", "valence_spin_splitting_meV": 0, "valence_spin_splitting_coefficient_α_eV_Å": 0, "conduction_spin_splitting_meV": 0, "conduction_spin_splitting_coefficient_α_eV_Å": 0}, "measured": ["Measured on TlGaSe2 (C2/c): band gap 1.93 eV (indirect).", "Measured on TlGaSe2 (C2/c): band gap 1.93 eV."], "structure": {"cell": {"a": 8.025, "c": 6.42}, "sites": [["Tl", "4a", 0, 0, 0.25], ["Ga", "4b", 0, 0.5, 0.25], ["Se", "8h", 0.1613, 0.6613, 0]], "relaxed_in": "r²SCAN+rVV10", "starting_structure": "a measured one from the Crystallography Open Database"}, "ground_state": {"method": "r²SCAN+rVV10", "program": "dft", "energy_above_hull_meV_per_atom": 0, "magnetic_order": "none"}, "notes_on_the_results": {"notes": ["Without the coupling, neither edge is a threefold level that lies clear of the other bands, so no split-off energy is given."]}, "run_times": {"this_property": ["r²SCAN single point, 2 runs (8 atoms): 6 s (45 k-points) and 8 s (192 k-points) on 4 vCPUs (AMD EPYC).", "r²SCAN single point with band energies, 3 runs (8 atoms, 5×5×5 k-mesh): from 9 s (bands at 18 k-points) to 19 s (bands at 95 k-points) on 4 vCPUs (AMD EPYC), summing to 37 s.", "r²SCAN+SOC single point with band energies (8 atoms, 96 k-points, with a search for the band edges over many further k-points): 13 s on 16 vCPUs (AMD EPYC).", "Together these used 6.9 vCPU-minutes."]}}